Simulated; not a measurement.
{"formula": "Na3V(BO3)(PO4)", "space_group": "P2_1/m", "property": "magnetic ordering temperature, exchange couplings and magnons", "method": {"name": "r²SCAN+U (U = 1 eV on V) fit to collinear orders' energies, with a classical Monte Carlo", "program": "The DFT code and UppASD 6.0.2", "known_error": "On oxides and fluorides with a U it was mostly too low, and came within a quarter of the measured ordering temperature for 7 of 9 in our first test but only 1 of 11 in a second, where it gave 0.1 to 2 times the measured one, and it was far too high for a ferromagnetic iodide."}, "notes": ["These values belong to the calculated collinear order, which may well not be the real one, and another order would have others.", "The couplings are from the energies of collinear orders, with the relaxed crystal held. 16 runs were made, in cells of up to 52 atoms. The k-meshes have 16 to 36 points.", "The model leaves out anisotropy, which can hold a collinear order against a small gain.", "The Curie–Weiss temperature is much rougher than an ordering temperature, and can have the wrong sign where couplings compete.", "A coupling's neighbours are the number of such pairs that an atom of its first site has, on average.", "With the same couplings, quantum spins S would have mean-field and Curie–Weiss temperatures (S + 1)/S times as large as these classical ones.", "With a U the couplings and magnons may still be too strong. Classical spins order too low, which can hide that in the temperature.", "The remaining notes are on the crystal's structure and ground state.", "In our tests on oxides, the gap in r²SCAN with a U missed measured ones by 0.5 eV on average, and was about as often too wide as too narrow.", "r²SCAN+U can choose the wrong magnetic order, or give one to a crystal that really has none."], "caution": "Some of these results are doubtful; see the notes after them.", "structure": {"cell": {"a": 5.227, "b": 6.496, "c": 8.885, "beta": 91.22}, "sites": [["Na", "2e", 0.2364, 0.25, 0.0738], ["Na", "4f", 0.25, 0.5032, 0.7467], ["V", "2e", 0.7799, 0.25, 0.6661], ["B", "2e", 0.7282, 0.25, 0.9347], ["P", "2e", 0.2811, 0.25, 0.4209], ["O", "2e", 0.128, 0.25, 0.5663], ["O", "2e", 0.5307, 0.25, 0.8228], ["O", "2e", 0.57, 0.25, 0.4578], ["O", "2e", 0.6848, 0.25, 0.0823], ["O", "2e", 0.9663, 0.25, 0.8687], ["O", "4f", 0.2083, 0.0616, 0.3227]], "relaxed_in": "r²SCAN+U (U = 1 eV on V)", "starting_structure": "a calculated one from the Materials Project"}, "values": {"curie_temperature_K": null, "mean_field_temperature_K": null, "curie_weiss_temperature_K": -1.7, "model_keeps_the_order": false, "magnon_bandwidth_meV": null, "mean_spins_with_what_they_induce_μB": {"V": 2.0}, "chief_couplings": [{"pair": "V–V", "distance_Å": 4.98, "neighbours": 2, "J_meV": 0.13}, {"pair": "V–V", "distance_Å": 5.23, "neighbours": 2, "J_meV": -0.14}, {"pair": "V–V", "distance_Å": 5.23, "neighbours": 2, "J_meV": -0.09}, {"pair": "V–V", "distance_Å": 6.5, "neighbours": 2, "J_meV": -0.13}, {"pair": "V–V", "distance_Å": 7.1, "neighbours": 2, "J_meV": 0.0}, {"pair": "V–V", "distance_Å": 7.42, "neighbours": 2, "J_meV": 0.01}, {"pair": "V–V", "distance_Å": 8.34, "neighbours": 4, "J_meV": 0.0}]}, "ground_state": {"method": "r²SCAN+U", "program": "dft", "energy_above_hull_meV_per_atom": 20, "magnetic_order": "ferromagnetic", "kind_of_order_is_decided_in_this_method": false}, "notes_on_the_results": {"notes": ["They are fitted to E = −Σ J e·e over pairs of unit vectors, so a positive J favours parallel spins. There are 7 couplings, out to 8.3 Å, which take in those of longer bonds. The fit misses the energies by 0.00 meV per spin, where those energies span 0.55 meV per spin. One of the orders lies 0.45 meV per spin below the calculated order.", "All of one atom's couplings add up to: V −0.44 meV.", "Cooled in UppASD, the model ends in a spiral with a period of about 8.1 Å, 0.51 meV per spin below this order. In that state the V–V pairs at 5.23 Å that are parallel in this order have a mean cosine of −0.75, and the V–V pairs at 6.50 Å that are parallel in this order have a mean cosine of −0.50.", "In a classical Monte Carlo (UppASD) the cooled state orders at 1.0 K, against 2.3 K in mean field. Since that state isn't the collinear order that was calculated, neither of its temperatures is given as a value.", "The remaining notes are on the crystal's structure and ground state.", "The magnetic order is undecided, since the lowest states are too close to rank with confidence.", "The gap depends on the order: in r²SCAN+U and on the same k-points, another state, with opposed spins and no net moment, has a gap that is 0.13 eV wider."]}, "run_times": {"this_property": ["r²SCAN+U single point, 16 runs (spin-polarised): from 8 s (26 atoms, 36 k-points) to 52 s (52 atoms, 16 k-points) on 16 vCPUs, summing to 6.8 min.", "UppASD, classical Heisenberg Monte Carlo temperature scan with the model's ground state (2 spins and 16 couplings per cell, supercells of some thousands of spins): 47 s on 16 vCPUs (AMD EPYC).", "Together these used 2.0 vCPU-hours."]}}